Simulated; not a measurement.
{"series": "Guests at the coincidence interface of Ru(0001) with two sheets of graphene", "what_changes": "the guest", "about": "These values are gathered from the members' own records, and the series may have further members that aren't given here. A pair of members is compared in the methods that have both. The methods disagree on it if two put it in opposite orders, each by more than any stated margin, and it's otherwise too close to tell if one is within that margin. Signs are counted likewise. A percentage is null where the mean size is within the margin. Agreement between methods doesn't show that they're right.", "quantities": [{"quantity": "segregation energy, in eV: the guest's lowest form at the interface less its lowest in the bulk, so negative where it's bound", "methods_and_checks": ["r²SCAN+rVV10 relaxations, from a learned potential's search, with the other methods as single points on those structures, scaled to their own lattices. They're at 0 K, with one guest in a small periodic cell. In our tests on 6 cases at interfaces, twice the area moved the lowest segregation energy by 0.04 eV on average (8% of the mean size, and at most 0.11 eV), and the change in the work of separation by 0.07 eV on average (8% of the mean size, and at most 0.18 eV). Harder searches on other potentials found a form over 0.05 eV lower, in the bulk or at the interface, in none of 20 random cases, and on the faces in 4 of 20. None of those tests had a compound wire or SiO2. Too few measurements could be compared to pass or fail our segregation energies at interfaces. Against the only one, a loosely measured enthalpy at Al's interface with Al₂O₃, r²SCAN bound the guest too weakly, by 57% of the measured size."], "members": [{"member": "H", "note": "In RPBE+D4, at the interface, the program questioned a state or an energy (dispersion_reference_change).", "r²SCAN+rVV10": -0.49, "rev-vdW-DF2": -0.5, "RPBE+D4": -0.35}, {"member": "B", "note": "In RPBE+D4, at the interface, the program questioned a state or an energy (dispersion_reference_change).", "r²SCAN+rVV10": -0.75, "rev-vdW-DF2": -0.66, "RPBE+D4": -0.34}, {"member": "C", "note": "In RPBE+D4, at the interface, the program questioned a state or an energy (dispersion_reference_change).", "r²SCAN+rVV10": -0.26, "rev-vdW-DF2": -0.24, "RPBE+D4": -0.47}, {"member": "N", "note": "In RPBE+D4, at the interface, the program questioned a state or an energy (dispersion_reference_change).", "r²SCAN+rVV10": -1.83, "rev-vdW-DF2": -1.75, "RPBE+D4": -1.92}, {"member": "O", "note": "In RPBE+D4, at the interface, the program questioned a state or an energy (dispersion_reference_change).", "r²SCAN+rVV10": -2.98, "rev-vdW-DF2": -2.89, "RPBE+D4": -3.2}, {"member": "F", "note": "In RPBE+D4, at the interface, the program questioned a state or an energy (dispersion_reference_change).", "r²SCAN+rVV10": -3.42, "rev-vdW-DF2": -3.26, "RPBE+D4": -3.31}, {"member": "Al", "note": "In RPBE+D4, at the interface, the program questioned a state or an energy (dispersion_reference_change).", "r²SCAN+rVV10": -0.91, "rev-vdW-DF2": -0.94, "RPBE+D4": -0.93}, {"member": "Si", "note": "In RPBE+D4, at the interface, the program questioned a state or an energy (dispersion_reference_change).", "r²SCAN+rVV10": -1.12, "rev-vdW-DF2": -1.13, "RPBE+D4": -1.06}, {"member": "P", "note": "In RPBE+D4, at the interface, the program questioned a state or an energy (dispersion_reference_change).", "r²SCAN+rVV10": -1.89, "rev-vdW-DF2": -1.8, "RPBE+D4": -1.71}, {"member": "S", "note": "In RPBE+D4, at the interface, the program questioned a state or an energy (dispersion_reference_change).", "r²SCAN+rVV10": -2.63, "rev-vdW-DF2": -2.45, "RPBE+D4": -2.35}, {"member": "Cl", "note": "In RPBE+D4, at the interface, the program questioned a state or an energy (dispersion_reference_change).", "r²SCAN+rVV10": -3.1, "rev-vdW-DF2": -2.89, "RPBE+D4": -3.0}, {"member": "Ti", "note": "In RPBE+D4, at the interface, the program questioned a state or an energy (dispersion_reference_change).", "r²SCAN+rVV10": -0.96, "rev-vdW-DF2": -0.96, "RPBE+D4": -0.59}, {"member": "Mn", "note": "In rev-vdW-DF2, at the interface, there's no value. Another form or spin state lies over 0.05 eV below r²SCAN+rVV10's lowest there, in that method. In RPBE+D4, at the interface, the program questioned a state or an energy (dispersion_reference_change).", "r²SCAN+rVV10": -0.7, "RPBE+D4": -0.45}, {"member": "Co", "note": "In RPBE+D4, at the interface, the program questioned a state or an energy (dispersion_reference_change).", "r²SCAN+rVV10": -0.57, "rev-vdW-DF2": -0.36, "RPBE+D4": -0.36}, {"member": "Cu", "note": "In RPBE+D4, at the interface, the program questioned a state or an energy (dispersion_reference_change)."}, {"member": "Zn", "note": "In RPBE+D4, at the interface, the program questioned a state or an energy (dispersion_reference_change).", "r²SCAN+rVV10": -1.23, "rev-vdW-DF2": -1.23, "RPBE+D4": -1.35}, {"member": "Mo", "note": "In RPBE+D4, at the interface, the program questioned a state or an energy (dispersion_reference_change).", "r²SCAN+rVV10": -0.37, "rev-vdW-DF2": -0.34, "RPBE+D4": -0.35}, {"member": "Sn", "note": "In RPBE+D4, at the interface, the program questioned a state or an energy (dispersion_reference_change).", "r²SCAN+rVV10": -1.57, "rev-vdW-DF2": -1.59, "RPBE+D4": -1.77}, {"member": "Ta", "note": "In RPBE+D4, at the interface, the program questioned a state or an energy (dispersion_reference_change).", "r²SCAN+rVV10": -0.5, "rev-vdW-DF2": -0.54}, {"member": "W", "note": "In RPBE+D4, at the interface, the program questioned a state or an energy (dispersion_reference_change).", "r²SCAN+rVV10": -0.4, "rev-vdW-DF2": -0.36, "RPBE+D4": -0.39}]}, {"quantity": "change in the ideal work of separation, in eV for each guest, when the interface is parted into two free faces, with the guest on the face of the wire", "methods_and_checks": ["r²SCAN+rVV10 relaxations, from a learned potential's search, with the other methods as single points on those structures, scaled to their own lattices. They're at 0 K, with one guest in a small periodic cell. In our tests on 6 cases at interfaces, twice the area moved the lowest segregation energy by 0.04 eV on average (8% of the mean size, and at most 0.11 eV), and the change in the work of separation by 0.07 eV on average (8% of the mean size, and at most 0.18 eV). Harder searches on other potentials found a form over 0.05 eV lower, in the bulk or at the interface, in none of 20 random cases, and on the faces in 4 of 20. None of those tests had a compound wire or SiO2. This sort missed its lab check, of the sign of a guest's effect on adhesion. With the guest in the lowest form that counted on either face, r²SCAN (in some cases r²SCAN+rVV10) had the right sign in 12 of 13 cases where it lowers a measured adhesion, and in 6 of 11 where it raises one (3 of 11 before we found values on oxides' faces unsound, and stopped counting them). With the guest kept on the wire's face those were 9 of 13 and 9 of 11. Most of the measurements are loose, and a bare face can be far more reactive than a real one."], "members": [{"member": "H", "note": "In RPBE+D4, at the interface, the program questioned a state or an energy (dispersion_reference_change).", "r²SCAN+rVV10": -0.48, "rev-vdW-DF2": -0.43, "RPBE+D4": -0.4}, {"member": "C", "note": "In RPBE+D4, at the interface, the program questioned a state or an energy (dispersion_reference_change).", "r²SCAN+rVV10": -1.5, "rev-vdW-DF2": -1.33, "RPBE+D4": -1.04}, {"member": "N", "note": "In RPBE+D4, at the interface, the program questioned a state or an energy (dispersion_reference_change). In r²SCAN+rVV10, on the faces, the final single point has forces of up to 0.52 eV/Å, so the form may lie somewhat lower.", "r²SCAN+rVV10": -1.3, "rev-vdW-DF2": -1.18, "RPBE+D4": -0.96}, {"member": "O", "note": "In RPBE+D4, at the interface, the program questioned a state or an energy (dispersion_reference_change).", "r²SCAN+rVV10": -1.39, "rev-vdW-DF2": -1.3, "RPBE+D4": -1.17}, {"member": "F", "note": "In RPBE+D4, at the interface, the program questioned a state or an energy (dispersion_reference_change).", "r²SCAN+rVV10": -1.75, "rev-vdW-DF2": -1.72, "RPBE+D4": -2.12}, {"member": "Al", "note": "In RPBE+D4, at the interface, the program questioned a state or an energy (dispersion_reference_change). In RPBE+D4, on the faces, the program questioned a state or an energy (dispersion_reference_change).", "r²SCAN+rVV10": -0.25, "rev-vdW-DF2": -0.16, "RPBE+D4": -0.08}, {"member": "Si", "note": "In RPBE+D4, at the interface, the program questioned a state or an energy (dispersion_reference_change).", "r²SCAN+rVV10": -0.13, "rev-vdW-DF2": -0.07, "RPBE+D4": -0.01}, {"member": "P", "note": "In RPBE+D4, at the interface, the program questioned a state or an energy (dispersion_reference_change).", "r²SCAN+rVV10": -0.7, "rev-vdW-DF2": -0.66, "RPBE+D4": -0.22}, {"member": "S", "note": "In RPBE+D4, at the interface, the program questioned a state or an energy (dispersion_reference_change).", "r²SCAN+rVV10": -2.17, "rev-vdW-DF2": -2.03, "RPBE+D4": -1.85}, {"member": "Cl", "note": "In RPBE+D4, at the interface, the program questioned a state or an energy (dispersion_reference_change).", "r²SCAN+rVV10": -3.37, "rev-vdW-DF2": -3.12, "RPBE+D4": -3.13}, {"member": "Ti", "note": "In RPBE+D4, at the interface, the program questioned a state or an energy (dispersion_reference_change). In RPBE+D4, on the faces, the program questioned a state or an energy (dispersion_reference_change).", "r²SCAN+rVV10": 0.47, "rev-vdW-DF2": 0.51, "RPBE+D4": -0.06}, {"member": "Mn", "note": "In rev-vdW-DF2, at the interface, there's no value. Another form or spin state lies over 0.05 eV below r²SCAN+rVV10's lowest there, in that method. In RPBE+D4, at the interface, the program questioned a state or an energy (dispersion_reference_change). In RPBE+D4, on the faces, the program questioned a state or an energy (dispersion_reference_change).", "r²SCAN+rVV10": 0.0, "RPBE+D4": 0.07}, {"member": "Co", "note": "In RPBE+D4, at the interface, the program questioned a state or an energy (dispersion_reference_change). In RPBE+D4, on the faces, the program questioned a state or an energy (dispersion_reference_change).", "r²SCAN+rVV10": 0.09, "RPBE+D4": 0.08}, {"member": "Cu", "note": "In RPBE+D4, at the interface, the program questioned a state or an energy (dispersion_reference_change).", "r²SCAN+rVV10": -0.01, "rev-vdW-DF2": -0.01, "RPBE+D4": 0.07}, {"member": "Zn", "note": "In RPBE+D4, at the interface, the program questioned a state or an energy (dispersion_reference_change).", "r²SCAN+rVV10": -0.18, "rev-vdW-DF2": -0.17, "RPBE+D4": -0.1}, {"member": "Mo", "note": "In RPBE+D4, at the interface, the program questioned a state or an energy (dispersion_reference_change). In RPBE+D4, on the faces, the program questioned a state or an energy (dispersion_reference_change).", "r²SCAN+rVV10": 0.04, "rev-vdW-DF2": 0.04, "RPBE+D4": 0.06}, {"member": "Sn", "note": "In RPBE+D4, at the interface, the program questioned a state or an energy (dispersion_reference_change). In RPBE+D4, on the faces, the program questioned a state or an energy (dispersion_reference_change).", "r²SCAN+rVV10": -0.97, "rev-vdW-DF2": -0.9, "RPBE+D4": -0.55}, {"member": "Ta", "note": "In RPBE+D4, at the interface, the program questioned a state or an energy (dispersion_reference_change).", "r²SCAN+rVV10": 0.08, "rev-vdW-DF2": 0.17}, {"member": "W", "note": "In RPBE+D4, at the interface, the program questioned a state or an energy (dispersion_reference_change).", "r²SCAN+rVV10": 0.05, "rev-vdW-DF2": 0.04}]}, {"quantity": "change in the ideal work of separation, in eV for each guest, when the interface is parted into two free faces, with the guest on the face of the other material", "methods_and_checks": ["r²SCAN+rVV10 relaxations, from a learned potential's search, with the other methods as single points on those structures, scaled to their own lattices. They're at 0 K, with one guest in a small periodic cell. In our tests on 6 cases at interfaces, twice the area moved the lowest segregation energy by 0.04 eV on average (8% of the mean size, and at most 0.11 eV), and the change in the work of separation by 0.07 eV on average (8% of the mean size, and at most 0.18 eV). Harder searches on other potentials found a form over 0.05 eV lower, in the bulk or at the interface, in none of 20 random cases, and on the faces in 4 of 20. None of those tests had a compound wire or SiO2. This sort missed its lab check, of the sign of a guest's effect on adhesion. With the guest in the lowest form that counted on either face, r²SCAN (in some cases r²SCAN+rVV10) had the right sign in 12 of 13 cases where it lowers a measured adhesion, and in 6 of 11 where it raises one (3 of 11 before we found values on oxides' faces unsound, and stopped counting them). With the guest kept on the wire's face those were 9 of 13 and 9 of 11. Most of the measurements are loose, and a bare face can be far more reactive than a real one."], "members": [{"member": "H", "note": "In RPBE+D4, at the interface, the program questioned a state or an energy (dispersion_reference_change).", "r²SCAN+rVV10": 1.72, "rev-vdW-DF2": 1.71, "RPBE+D4": 1.92}, {"member": "C", "note": "In RPBE+D4, at the interface, the program questioned a state or an energy (dispersion_reference_change).", "r²SCAN+rVV10": 5.1, "rev-vdW-DF2": 4.99, "RPBE+D4": 5.41}, {"member": "N", "note": "In RPBE+D4, at the interface, the program questioned a state or an energy (dispersion_reference_change). In r²SCAN+rVV10, on the faces, the final single point has forces of up to 0.52 eV/Å, so the form may lie somewhat lower.", "r²SCAN+rVV10": 4.5, "rev-vdW-DF2": 4.4, "RPBE+D4": 4.7}, {"member": "O", "note": "In RPBE+D4, at the interface, the program questioned a state or an energy (dispersion_reference_change).", "r²SCAN+rVV10": 2.9, "rev-vdW-DF2": 2.74, "RPBE+D4": 2.94}, {"member": "F", "note": "In RPBE+D4, at the interface, the program questioned a state or an energy (dispersion_reference_change).", "r²SCAN+rVV10": 0.81, "rev-vdW-DF2": 0.6, "RPBE+D4": 0.26}, {"member": "Al", "note": "In RPBE+D4, at the interface, the program questioned a state or an energy (dispersion_reference_change). In RPBE+D4, on the faces, the program questioned a state or an energy (dispersion_reference_change).", "r²SCAN+rVV10": 4.28, "rev-vdW-DF2": 3.78, "RPBE+D4": 4.41}, {"member": "Si", "note": "In RPBE+D4, at the interface, the program questioned a state or an energy (dispersion_reference_change).", "r²SCAN+rVV10": 5.84, "rev-vdW-DF2": 5.41, "RPBE+D4": 5.89}, {"member": "P", "note": "In RPBE+D4, at the interface, the program questioned a state or an energy (dispersion_reference_change).", "r²SCAN+rVV10": 4.94, "rev-vdW-DF2": 4.88, "RPBE+D4": 5.55}, {"member": "S", "note": "In RPBE+D4, at the interface, the program questioned a state or an energy (dispersion_reference_change).", "r²SCAN+rVV10": 3.3, "rev-vdW-DF2": 3.09, "RPBE+D4": 3.4}, {"member": "Cl", "note": "In RPBE+D4, at the interface, the program questioned a state or an energy (dispersion_reference_change).", "r²SCAN+rVV10": -0.18, "rev-vdW-DF2": -0.16, "RPBE+D4": -0.13}, {"member": "Ti", "note": "In RPBE+D4, at the interface, the program questioned a state or an energy (dispersion_reference_change). In RPBE+D4, on the faces, the program questioned a state or an energy (dispersion_reference_change).", "r²SCAN+rVV10": 5.45, "rev-vdW-DF2": 5.62, "RPBE+D4": 5.22}, {"member": "Mn", "note": "In rev-vdW-DF2, at the interface, there's no value. Another form or spin state lies over 0.05 eV below r²SCAN+rVV10's lowest there, in that method. In RPBE+D4, at the interface, the program questioned a state or an energy (dispersion_reference_change). In RPBE+D4, on the faces, the program questioned a state or an energy (dispersion_reference_change).", "r²SCAN+rVV10": 3.76, "RPBE+D4": 3.76}, {"member": "Co", "note": "In RPBE+D4, at the interface, the program questioned a state or an energy (dispersion_reference_change). In RPBE+D4, on the faces, the program questioned a state or an energy (dispersion_reference_change).", "r²SCAN+rVV10": 4.0, "rev-vdW-DF2": 4.27, "RPBE+D4": 4.58}, {"member": "Cu", "note": "In RPBE+D4, at the interface, the program questioned a state or an energy (dispersion_reference_change).", "r²SCAN+rVV10": 3.5, "rev-vdW-DF2": 3.2, "RPBE+D4": 3.56}, {"member": "Zn", "note": "In RPBE+D4, at the interface, the program questioned a state or an energy (dispersion_reference_change).", "r²SCAN+rVV10": 2.19, "rev-vdW-DF2": 1.59, "RPBE+D4": 1.73}, {"member": "Mo", "note": "In RPBE+D4, at the interface, the program questioned a state or an energy (dispersion_reference_change). In RPBE+D4, on the faces, the program questioned a state or an energy (dispersion_reference_change).", "r²SCAN+rVV10": 6.23, "rev-vdW-DF2": 6.94, "RPBE+D4": 6.54}, {"member": "Sn", "note": "In RPBE+D4, at the interface, the program questioned a state or an energy (dispersion_reference_change). In RPBE+D4, on the faces, the program questioned a state or an energy (dispersion_reference_change).", "r²SCAN+rVV10": 3.83, "rev-vdW-DF2": 3.54, "RPBE+D4": 3.84}, {"member": "Ta", "note": "In RPBE+D4, at the interface, the program questioned a state or an energy (dispersion_reference_change).", "r²SCAN+rVV10": 7.83, "rev-vdW-DF2": 7.85, "RPBE+D4": 7.36}, {"member": "W", "note": "In RPBE+D4, at the interface, the program questioned a state or an energy (dispersion_reference_change).", "r²SCAN+rVV10": 8.37, "rev-vdW-DF2": 8.66, "RPBE+D4": 8.6}], "agreement": {"margin": 0.05, "all methods": {"on_each_member's_sign": {"agree": 19, "disagree": 0}, "on_each_pair's_order": {"agree": 165, "disagree": 6}}, "RPBE+D4 against r²SCAN+rVV10": {"on_each_member's_sign": {"agree": 19, "disagree": 0}, "on_each_pair's_order": {"agree": 166, "disagree": 5}, "mean_difference": 0.0616, "mean_absolute_difference_as_percent_of_the_mean_size": 5.8, "mean_absolute_difference_in_changes_between_members_as_percent_of_their_mean_size": 14.1}, "rev-vdW-DF2 against r²SCAN+rVV10": {"on_each_member's_sign": {"agree": 18, "disagree": 0}, "on_each_pair's_order": {"agree": 150, "disagree": 3}, "mean_difference": -0.0833, "mean_absolute_difference_as_percent_of_the_mean_size": 5.9, "mean_absolute_difference_in_changes_between_members_as_percent_of_their_mean_size": 13.7}}}]}